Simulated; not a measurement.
{"formula": "CoU2O6", "space_group": "P321", "property": "electric field gradients and quadrupole couplings", "method": {"name": "r²SCAN+U (U = 2.3 eV on Co and 1 eV on uranium)", "program": "dft", "known_error": "In our tests on 74 crystals, none a known magnet or with a U, 83 quadrupole couplings lay typically 10% from the measured ones, but small ones can be far off, and in four salts with nearly degenerate d orbitals Fe's Mössbauer splittings were mostly 1.6 to 3 times too large."}, "notes": ["The gradients are for atoms at rest. Vzz is the tensor's principal value of largest size. A coupling is the size of eQVzz/h, for the isotope's tabulated quadrupole moment Q (Stone, IAEA, INDC(NDS)-0833, 2021). A site's number counts its element's sites in the structure's order.", "Spin–orbit coupling is left out, which can move the gradients at and beside U. In our tests it moved some heavy elements' by next to nothing, and Bi's in Bi₂Se₃ by over half.", "The gradients are those of the magnetic state, whose order, uneven filling of the orbitals or slight distortion can give a site a gradient or an asymmetry that the structure's symmetry forbids. Where it makes a site's atoms differ, the largest is given. An NQR line leaves out the hyperfine field of that order, which would split it.", "The remaining notes are on the crystal's structure and ground state.", "The ground state's moments on uranium are the spins alone, without the orbital moments that spin–orbit coupling brings. The real moments on uranium, and their order, may be quite different, or they may vanish.", "In our tests on oxides, the gap in r²SCAN with a U missed measured ones by 0.5 eV on average, and was about as often too wide as too narrow.", "With spin–orbit coupling a gap in r²SCAN+U is usually too narrow, so it needn't be nearer the real one than the gap without.", "r²SCAN+U can choose the wrong magnetic order, or give one to a crystal that really has none."], "caution": "The crystal's structure or ground state is in some doubt; see the notes after the results.", "structure": {"cell": {"a": 9.172, "c": 4.988}, "sites": [["Co", "1a", 0, 0, 0], ["Co", "2d", "1/3", "2/3", 0.4946], ["U", "3e", 0.354, 0, 0], ["U", "3f", 0.6882, 0, 0.5], ["O", "6g", 0.1109, 0.5673, 0.2643], ["O", "6g", 0.1007, 0.2236, 0.2238], ["O", "6g", 0.2181, 0.4441, 0.7257]], "relaxed_in": "r²SCAN+U (U = 2.3 eV on Co and 1 eV on uranium)", "starting_structure": "a calculated one from the Materials Project"}, "values": {"sites": {"Co1": {"Vzz_1e21_V_per_m2": 9.3, "asymmetry": 0.0, "Vzz_axis": "along c", "isotope": "59Co", "quadrupole_coupling_size_MHz": 94.4, "highest_NQR_line_MHz": 20.2}, "Co2": {"Vzz_1e21_V_per_m2": 9.55, "asymmetry": 0.0, "Vzz_axis": "along c", "isotope": "59Co", "quadrupole_coupling_size_MHz": 97.0, "highest_NQR_line_MHz": 20.8}, "U1": {"Vzz_1e21_V_per_m2": null}, "U2": {"Vzz_1e21_V_per_m2": null}, "O1": {"Vzz_1e21_V_per_m2": -3.02, "asymmetry": 0.67, "isotope": "17O", "quadrupole_coupling_size_MHz": 1.87, "highest_NQR_line_MHz": 0.523}, "O2": {"Vzz_1e21_V_per_m2": -2.45, "asymmetry": 0.35, "isotope": "17O", "quadrupole_coupling_size_MHz": 1.52, "highest_NQR_line_MHz": 0.445}, "O3": {"Vzz_1e21_V_per_m2": -2.77, "asymmetry": 0.77, "isotope": "17O", "quadrupole_coupling_size_MHz": 1.71, "highest_NQR_line_MHz": 0.47}}}, "ground_state": {"method": "r²SCAN+U", "program": "dft", "energy_above_hull_meV_per_atom": 0, "magnetic_order": "ferrimagnetic"}, "notes_on_the_results": {"notes": ["In 10²¹ V/m², Vzz comes out as +21.2 (asymmetry 0.30) at U1 and −21.3 (asymmetry 0.62) at U2. That isn't given as a value, since the f shell may be partly filled, and this calculation can't be relied on for which of its orbitals are filled.", "By Löwdin's projections, Co1's d orbitals hold 7.21 electrons, and dxy + dx²−y² − (dxz + dyz)/2 − dz² is +0.32, with z along the axis of Vzz; Co2's d orbitals hold 7.21 electrons, and dxy + dx²−y² − (dxz + dyz)/2 − dz² is +0.35, with z along the axis of Vzz. These counts move charge from anions to cations, so they compare only between sites with like neighbours, and to about 0.03 electron. A positive imbalance makes Vzz more positive, but uneven p orbitals, which aren't counted, often outweigh it.", "The remaining notes are on the crystal's structure and ground state.", "The electrons with a U may settle in several states, and this is the lowest that a search found in this cell."]}, "run_times": {"this_property": ["r²SCAN+U single point with electric field gradients (27 atoms, 128 k-points, spin-polarised): 1.7 min on 16 vCPUs (AMD EPYC).", "r²SCAN+U single point (27 atoms, 128 k-points, spin-polarised): 99 s on 16 vCPUs (AMD EPYC).", "Together these used 53 vCPU-minutes."]}}